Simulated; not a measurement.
{"formula": "La2Pt2GeAs", "space_group": "P-6m2", "property": "optical response and colour of a metal", "method": {"name": "r²SCAN", "program": "dft", "known_error": "In our tests on 21 metals, its reflectance near 633 nm missed the measured one by 4 percentage points in the median, but by 19 to 28 in copper, TiN and AuAl₂, and in an earlier test by 38 in VN."}, "notes": ["The spectrum is that of independent particles, without local fields or spin–orbit coupling. The free electrons' damping isn't calculated, but taken as 0.1 eV. The transitions between bands are smeared by 0.1 eV, and their lifetimes, which would smooth peaks and dips, are left out.", "A reflectance is a flat surface's at normal incidence, and the colour is that of its mirror reflection in daylight. They and ε are means over polarisations. The film is free-standing and has that mean ε, and the sunlight is AM1.5G. The sphere is far smaller than the wavelength, and a value for a range is a mean over photon energy. The dip is the lowest clear local minimum from 390 to 750 nm, and its place is only rough.", "r²SCAN misplaces the f levels of La, so the transitions from or to them are unreliable.", "The lowest plasmon is taken as the first energy at which ε₁ rises through zero with an ε₂ under 2, or under 5 if that zero is sharp. The strongest peak of energy loss can lie far higher. Over 8 eV ε₁ often grazes zero, so the plasmon can be many eV wide, and another zero could have counted. Its energy hasn't been tested against measurement."], "values": {"unscreened_plasma_energy_of_free_electrons_eV": 3.2, "least_unscreened_plasma_energy_over_polarisations_eV": 1.98, "polarisation_of_plasmon_and_onset": "across c", "lowest_plasmon_eV": 13.19, "interband_onset_eV": null, "reflectance_percent": {"450 nm": 36, "550 nm": 31, "633 nm": 49, "650 nm": 48}, "permittivity_at_633_nm": {"ε1": -0.84, "ε2": 13}, "dip_in_reflectance": {"wavelength_nm": 530, "reflectance_percent": 31}, "interband_ε2": {"0.5 eV": 33, "0.75 eV": 36, "1 eV": 26, "1.25 eV": 28, "1.5 eV": 17, "2 eV": 12, "3 eV": 10, "5 eV": 7.5}, "plasmonic_quality_−ε1/ε2_at_633_nm": 0.06, "colour_CIELAB": {"L*": 66, "a*": 14, "b*": 0, "C*": 14}, "sunlight_absorbed_by_an_opaque_piece_percent": 51, "daylight_through_a_10_nm_film_percent": 46, "width_of_hyperbolic_range_eV": 0.0, "absorption_of_a_small_sphere_in_water_um2_per_um3": {"400 to 700 nm": 17, "700 to 1350 nm": 7.2}, "mean_interband_ε2_from_800_to_2500_nm": 29}, "structure": {"cell": {"a": 4.35, "c": 8.347}, "sites": [["La", "2g", 0, 0, 0.249], ["Pt", "1c", "1/3", "2/3", 0], ["Pt", "1f", "2/3", "1/3", 0.5], ["Ge", "1d", "1/3", "2/3", 0.5], ["As", "1e", "2/3", "1/3", 0]], "relaxed_in": "r²SCAN", "starting_structure": "a calculated one from the Open Quantum Materials Database"}, "ground_state": {"method": "r²SCAN", "program": "dft", "energy_above_hull_meV_per_atom": 15, "magnetic_order": "none"}, "notes_on_the_results": {"notes": ["The free electrons' plasma energy is 3.20 eV (3.7 across c and 2.0 along c). The plasmon is given for light polarised across c, where the crystal conducts best. That polarisation's ε₁ first rises through zero at 2.12 eV, but with an ε₂ of 8.0 that is too damped to count as a plasmon. The lowest zero that is sharp, or has little loss, is the plasmon at 13.19 eV.", "Up to 8 eV, the mean ε₂ of the transitions between bands has local peaks of 42 at 0.6 eV and 14 at 3.6 eV. For light polarised across c, the ε₂ of the transitions between bands is already over 1 at 0.3 eV, the lowest energy that is looked at, so no onset is given. A clear window, in which it stays under 1 just above the plasmon, is looked for only where the plasmon lies under 5 eV.", "At 633 nm, by axis, ε is −2.3 + 12i across c and 2.1 + 16i along c.", "Between 0.5 and 5 eV, a small sphere of it in water absorbs with its most prominent peak at 2.12 eV, where its cross-section for each volume is 23 μm² per μm³ and ε is −0.06 + 8.1i for the polarisation that absorbs most. By 5 eV that cross-section has risen further, to 53. The sphere's plasmon needs ε₁ near −3.5 and a small ε₂.", "From 5.63 eV to 7.53 eV, ε₁ is negative for one polarisation and positive for another, and that is the widest of several such stretches. But to count as hyperbolic it has to be larger in size than ε₂ in both, and no such range is 0.05 eV wide. Within that stretch it comes nearest at 6.70 eV, where ε is −1.2 + 6.1i across c and 1.0 + 5.2i along c."]}, "run_times": {"this_property": ["r²SCAN single point with independent-particle optics (6 atoms, 600 k-points, 117 bands, k·p interpolation between the k-points): 89 s on 4 vCPUs (AMD EPYC)."]}}